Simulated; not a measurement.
{"formula": "KCdF3", "space_group": "Pm-3m", "property": "electric field gradients and quadrupole couplings", "method": {"name": "r²SCAN", "program": "dft", "known_error": "In our tests on 74 crystals, 83 quadrupole couplings of various elements lay typically 10% from the measured ones, and within 25% four times in five, though small ones can be far off."}, "notes": ["The gradients are for atoms at rest. Vzz is the tensor's principal value of largest size.", "The remaining notes are on the crystal's structure and ground state.", "A real form can lie above another if it is made at high pressure or temperature. DFT can also misrank two forms, as r²SCAN puts rutile above anatase, and hcp Co above bcc.", "The gap of a halide in r²SCAN is typically 25 to 35% too narrow, by our tests."], "structure": {"cell": {"a": 4.386}, "sites": [["K", "1a", 0, 0, 0], ["Cd", "1b", 0.5, 0.5, 0.5], ["F", "3c", 0, 0.5, 0.5]], "relaxed_in": "r²SCAN", "starting_structure": "a calculated one from the Materials Project"}, "values": {"sites": {"K": {"Vzz_1e21_V_per_m2": 0.0}, "Cd": {"Vzz_1e21_V_per_m2": 0.0}, "F": {"Vzz_1e21_V_per_m2": 7.36, "asymmetry": 0.0, "Vzz_axis": "along ⟨100⟩ (towards a neighbouring Cd)"}}}, "ground_state": {"method": "r²SCAN", "program": "dft", "energy_above_hull_meV_per_atom": 27, "magnetic_order": "none"}, "notes_on_the_results": {"notes": ["Among the atoms of F, Vzz lies along 3 different directions.", "By Löwdin's projections, F's p orbital along the axis of Vzz holds 1.87 electrons, and the two across it 1.97 each on average. These counts move charge from anions to cations, so they compare only between sites with like neighbours, and to about 0.03 electron. In our tests an imbalance of under 0.2 electron followed the gradient poorly.", "The remaining notes are on the crystal's structure and ground state.", "The crystal lies 27 meV per atom above another structure of this formula, a measured one (COD 1530090) in space group Pnma."]}, "run_times": {"this_property": ["r²SCAN single point with electric field gradients (5 atoms, 500 k-points): 3 s on 4 vCPUs (AMD EPYC).", "r²SCAN single point (5 atoms, 500 k-points): 3 s on 4 vCPUs (AMD EPYC).", "Together these used 24 vCPU-seconds."]}}